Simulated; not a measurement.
{"film": "amorphous In–Ga–Zn oxide (In:Ga:Zn = 4:2:3)", "defect": "one added H", "method": "Plane-wave PAW DFT in VASP 6.6.1, with the potentials In_d, Ga_d_GW, Zn, O and H, at 450 eV, in a periodic amorphous cell of about 72 metal atoms, made self-consistent at the one k-point (¼, ¼, ¼). Each run begins with a rough one in PBEsol, which in a charged cell gives a BRMIX warning, as it starts from neutral atoms. Every run is a single point at a structure that r²SCAN relaxed in our DFT code, in a cell that a learned potential had quenched. A defect's structure is a minimum from a search about one site. It needn't be the lowest there, nor its charge the stable one. The cell has one defect for about 100 O, and a uniform background cancels any charge. Its O are matched to the perfect film's by the least movement, which also names any vacant site, and a distance from the defect is from the nearest of that site and its H. The O K edge is the absorption of X-rays by one O's 1s electron, in the dipole approximation, as the mean of three polarisations. The cell is made self-consistent, without spin, with a whole 1s electron or half of one taken from that O and from the cell, in the meta-GGA r²SCAN or LAK. With that density held, the empty levels are found at four special k-points. A line's energy is its level, plus the cost in total energy of the whole hole in the same functional, plus one constant for each method, which puts crystalline ZnO's highest peak at 537.6 eV, the median of seven published spectra, which span 1.1 eV. Lines are Gaussians, 1 eV wide at half height, and there are no vibrations or excitations of a second electron. Everything is for 528 to 548 eV. The edge is where the cross-section first reaches 0.25 Mb, the mean energy is weighted by it, and a peak is a maximum that stands out by 3% of the highest. An initial-state shift is the depth of r²SCAN's 1s level with no hole, less the mean in the perfect cell. For that, the levels of the half of the atoms that lie furthest from the defect are aligned with the perfect cell's. The O is the hydroxyl's, or at a vacancy the one within 4 Å whose level the vacancy changes most, up or down. It's compared with the O at the same site of the perfect film. A film's spectrum would be the mean over all its O. The initial-state shifts aren't corrected for the charged defect's periodic images or background. In, Ga and Zn count as bonded to O within 2.65, 2.35 and 2.5 Å, and to H within 2.45, 2.2 and 2.25, and H to O within 1.3.", "film's_making": "The film is modelled by 6 cubic, periodic and stoichiometric cells of 168 atoms, with no surface and no hydrogen of their own. A learned potential cooled each from a melt, at 10 K/ps from 1,900 to 700 K, at no pressure. 2 more of this film's cells were dropped for beginning to crystallise. r²SCAN relaxed the cells to zero pressure, though a cube keeps a shear stress of about 1 GPa, and aged them: it put a vacancy (neutral, and +2) or a proton at each O, or a hydride beside each metal atom, relaxed, undid that and relaxed again, and kept any form that was over 0.04 eV lower with no O–O or metal–metal bond. A wider search can still find lower ones. A sputtered or ALD film isn't made so, and its structure may differ.", "known_errors": "At three sites in r²SCAN with a whole hole, a 3×3×3 mesh in place of the four k-points changed the cross-section by 1% on average, and moved the edge and peaks by at most 0.1 eV, though a faint peak can come or go. No larger cell was tried, and no second code has repeated a spectrum.", "lab_check": "Six measured peaks of crystalline β-Ga₂O₃, In₂O₃ and Mg(OH)₂ were compared with our nearest ones. On the scale that we had fixed beforehand, from the highest peaks of ZnO and MgO, r²SCAN's with a whole hole were 1.0 eV off on average, or 30% of the peaks' spacing, which misses our bar of 15%. That matched different peaks of MgO, so after seeing the spectra we set the scale here on ZnO alone. On it the miss is 0.5 eV (15%) with a whole hole in either functional, which is no fresh test. Half a hole does as well on the oxides, but gives no separate first peak in the hydroxide. The heights weren't checked, and we found no measured spectrum of a film like these or of a defect.", "series": "O K edges: added H atoms in amorphous In–Ga–Zn oxide (In:Ga:Zn = 4:2:3)", "cell": {"name": "cell 2, site 107", "atoms_with_no_defect": "In32 Ga16 Zn24 O96", "side_Å": 12.93, "film's_density_g/cm³": 6.04}, "charge": "+1", "hydrogen_is": "a hydroxyl", "atoms_within_4_Å_of_the_defect_or_described_below,_by_their_numbers_in_this_cell,_xyz_in_Å": "H 168: 0.00 0.00 0.00; O 99: -0.61 0.35 -0.74; O 119: 1.00 -0.56 0.98; Zn 51: -2.12 0.87 0.36; In 31: 0.17 -0.88 -2.27; Ga 47: 2.41 0.45 0.39; Zn 71: -0.24 -0.95 2.49; O 131: 1.55 2.27 0.44; O 89: 2.46 0.25 -1.49; O 101: -1.18 2.63 0.76; O 127: 0.34 -2.72 -1.31; In 4: 1.53 -2.59 0.43; In 9: 0.00 2.94 -1.02; O 107: -2.01 0.14 2.38; O 75: -0.44 -2.74 1.68; O 147: -2.37 -2.43 -0.89; Zn 63: 0.45 3.01 2.04; O 157: 3.40 -1.41 0.13; O 87: -1.53 2.39 -2.38; O 114: 0.48 0.62 -3.63; O 118: -3.81 -0.21 0.26", "about_this_form": ["The film doesn't go back once this defect is undone, so its changes include a lasting rearrangement."], "O": "atom 99", "is": "a hydroxyl's O", "neighbours_(and_how_many_O_each_metal_has)": "Zn at 1.94 Å (5 O), In at 2.11 Å (5 O); H at 1.017 Å", "from_the_defect_Å": 1.02, "in_the_perfect_film": "Ga at 1.84 Å (4 O), Zn at 1.87 Å (4 O), In at 2.09 Å (6 O)", "moved_from_there_Å": 0.92, "initial-state_shift_in_r²SCAN_eV": 0.1, "of_which_the_change_from_the_perfect_film_eV": 0.61, "absorption_in_the_perfect_film": {"cross-section_in_Mb_at_every_0.5_eV_from_528_eV": {"r²SCAN, whole hole": "0.00 0.00 0.00 0.00 0.00 0.01 0.04 0.10 0.20 0.32 0.46 0.64 0.87 0.95 0.87 0.92 0.95 0.86 0.78 0.79 0.80 0.74 0.71 0.69 0.63 0.58 0.55 0.52 0.46 0.43 0.41 0.39 0.34 0.31 0.32 0.33 0.31 0.29 0.26 0.25 0.29", "r²SCAN, half a hole": "0.00 0.00 0.00 0.00 0.01 0.03 0.07 0.14 0.22 0.31 0.38 0.50 0.71 0.86 0.89 0.94 0.96 0.93 0.92 0.94 0.92 0.95 0.94 0.89 0.84 0.79 0.77 0.70 0.61 0.55 0.52 0.45 0.40 0.40 0.41 0.41 0.38 0.32 0.29 0.32 0.34", "LAK, whole hole": "0.00 0.00 0.00 0.00 0.00 0.01 0.04 0.10 0.21 0.32 0.47 0.66 0.88 0.91 0.84 0.90 0.92 0.82 0.74 0.76 0.77 0.71 0.69 0.67 0.61 0.56 0.53 0.51 0.45 0.43 0.40 0.38 0.34 0.31 0.31 0.32 0.31 0.29 0.25 0.24 0.29"}, "peaks_in_eV_(and_Mb)": {"r²SCAN, whole hole": "534.3 (0.96), 535.9 (0.95)", "r²SCAN, half a hole": "535.9 (0.97), 538.6 (0.95)", "LAK, whole hole": "534.3 (0.93), 535.8 (0.93), 537.8 (0.77)"}, "edge_eV": {"r²SCAN, whole hole": 532.19, "r²SCAN, half a hole": 532.19, "LAK, whole hole": 532.18}, "mean_energy_eV": {"r²SCAN, whole hole": 538.6, "r²SCAN, half a hole": 539.0, "LAK, whole hole": 538.58}}, "absorption_with_the_defect": {"cross-section_in_Mb_at_every_0.5_eV_from_528_eV": {"r²SCAN, whole hole": "0.00 0.00 0.00 0.00 0.00 0.00 0.00 0.01 0.04 0.11 0.22 0.36 0.57 0.80 0.95 0.85 0.64 0.58 0.71 0.77 0.71 0.75 0.95 1.09 1.17 1.15 1.00 0.79 0.61 0.51 0.42 0.38 0.38 0.40 0.40 0.38 0.35 0.35 0.36 0.37 0.41", "r²SCAN, half a hole": "0.00 0.00 0.00 0.00 0.00 0.00 0.02 0.04 0.07 0.12 0.20 0.34 0.52 0.68 0.85 0.92 0.76 0.67 0.71 0.67 0.58 0.60 0.69 0.79 0.90 1.01 1.17 1.28 1.25 1.02 0.75 0.60 0.55 0.55 0.54 0.49 0.46 0.43 0.42 0.45 0.48", "LAK, whole hole": "0.00 0.00 0.00 0.00 0.00 0.00 0.00 0.01 0.04 0.10 0.20 0.33 0.54 0.81 0.96 0.86 0.66 0.59 0.69 0.75 0.70 0.73 0.93 1.09 1.15 1.11 0.95 0.76 0.60 0.51 0.43 0.38 0.38 0.40 0.41 0.38 0.34 0.34 0.35 0.37 0.40"}, "peaks_in_eV_(and_Mb)": {"r²SCAN, whole hole": "535.0 (0.95), 537.4 (0.78), 540.2 (1.18)", "r²SCAN, half a hole": "535.4 (0.92), 537.1 (0.71), 541.7 (1.29)", "LAK, whole hole": "535.0 (0.96), 537.4 (0.75), 540.1 (1.15), 544.9 (0.41)"}, "edge_eV": {"r²SCAN, whole hole": 533.13, "r²SCAN, half a hole": 533.22, "LAK, whole hole": 533.22}, "mean_energy_eV": {"r²SCAN, whole hole": 539.61, "r²SCAN, half a hole": 540.19, "LAK, whole hole": 539.61}}, "change_from_the_perfect_film_eV": {"edge": {"r²SCAN, whole hole": 0.93, "r²SCAN, half a hole": 1.03, "LAK, whole hole": 1.04}, "mean energy": {"r²SCAN, whole hole": 1.0, "r²SCAN, half a hole": 1.19, "LAK, whole hole": 1.03}}, "run_times": ["r²SCAN ground state, with core levels and field gradients, in VASP, 2 runs (168 to 169 atoms): 508 to 729 s each on 16 vCPUs (AMD EPYC, Intel Xeon).", "r²SCAN single point with a core hole, and its absorption at that density, in VASP, 2 runs (168 to 169 atoms): 1,875 to 3,106 s each on 16 vCPUs (AMD EPYC, Intel Xeon).", "r²SCAN single point with half a core hole, and its absorption at that density, in VASP, 2 runs (168 to 169 atoms): 1,505 to 2,581 s each on 16 vCPUs (AMD EPYC, Intel Xeon).", "LAK single point with a core hole, and its absorption at that density, in VASP, 2 runs (168 to 169 atoms): 2,436 to 4,310 s each on 16 vCPUs (AMD EPYC, Intel Xeon).", "LAK ground state, with core levels and field gradients, in VASP, 2 runs (168 to 169 atoms): 555 to 656 s each on 16 vCPUs (AMD EPYC, Intel Xeon)."]}